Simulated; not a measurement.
{"formula": "La3Ga3Ge2", "space_group": "Cmcm", "property": "optical response and colour of a metal", "method": {"name": "r²SCAN", "program": "dft", "known_error": "In our tests on 21 metals, its reflectance near 633 nm missed the measured one by 4 percentage points in the median, but by 19 to 28 in copper, TiN and AuAl₂, and in an earlier test by 38 in VN."}, "notes": ["The spectrum is that of independent particles, without local fields or spin–orbit coupling. The free electrons' damping isn't calculated, but taken as 0.1 eV. The transitions between bands are smeared by 0.1 eV, and their lifetimes, which would smooth peaks and dips, are left out.", "A reflectance is a flat surface's at normal incidence, and the colour is that of its mirror reflection in daylight. They and ε are means over polarisations. The film is free-standing and has that mean ε, and the sunlight is AM1.5G. The sphere is far smaller than the wavelength, and a value for a range is a mean over photon energy. The dip is the lowest clear local minimum from 390 to 750 nm, and its place is only rough.", "r²SCAN misplaces the f levels of La, so the transitions from or to them are unreliable.", "The lowest plasmon is taken as the first energy at which ε₁ rises through zero with an ε₂ under 2, or under 5 if that zero is sharp. The strongest peak of energy loss can lie far higher. Over 8 eV ε₁ often grazes zero, so the plasmon can be many eV wide, and another zero could have counted. Its energy hasn't been tested against measurement."], "structure": {"cell": {"a": 4.2, "b": 11.671, "c": 16.248}, "sites": [["La", "4c", 0, 0.0554, 0.25], ["La", "8f", 0, 0.3478, 0.0892], ["Ga", "4c", 0, 0.7873, 0.25], ["Ga", "8f", 0, 0.0541, 0.063], ["Ge", "8f", 0, 0.3537, 0.617]], "relaxed_in": "r²SCAN", "starting_structure": "a calculated one from the Alexandria database"}, "values": {"unscreened_plasma_energy_of_free_electrons_eV": 2.48, "least_unscreened_plasma_energy_over_polarisations_eV": 2.29, "polarisation_of_plasmon_and_onset": "along b", "lowest_plasmon_eV": 13.32, "interband_onset_eV": null, "reflectance_percent": {"450 nm": 49, "550 nm": 45, "633 nm": 47, "650 nm": 47}, "permittivity_at_633_nm": {"ε1": 5.6, "ε2": 17}, "dip_in_reflectance": {"wavelength_nm": 540, "reflectance_percent": 45}, "interband_ε2": {"0.5 eV": 50, "0.75 eV": 41, "1 eV": 27, "1.25 eV": 21, "1.5 eV": 17, "2 eV": 17, "3 eV": 16, "5 eV": 8.1}, "colour_CIELAB": {"L*": 74, "a*": 2, "b*": -3, "C*": 3}, "sunlight_absorbed_by_an_opaque_piece_percent": 49, "daylight_through_a_10_nm_film_percent": 27, "width_of_hyperbolic_range_eV": 0.0, "absorption_of_a_small_sphere_in_water_um2_per_um3": {"400 to 700 nm": 13, "700 to 1350 nm": 6.4}, "mean_interband_ε2_from_800_to_2500_nm": 30}, "ground_state": {"method": "r²SCAN", "program": "dft", "energy_above_hull_meV_per_atom": 68, "magnetic_order": "none"}, "notes_on_the_results": {"notes": ["The free electrons' plasma energy is 2.48 eV (2.5 along a, 2.6 along b and 2.3 along c). The plasmon is given for light polarised along b, where the crystal conducts best. That polarisation's ε₁ first rises through zero at 0.45 eV, but with an ε₂ of 50 that is too damped to count as a plasmon. The lowest zero that is sharp, or has little loss, is the plasmon at 13.32 eV.", "For light polarised along b, the ε₂ of the transitions between bands is already over 1 at 0.3 eV, the lowest energy that is looked at, so no onset is given. A clear window, in which it stays under 1 just above the plasmon, is looked for only where the plasmon lies under 5 eV.", "At 633 nm, depending on the polarisation, it reflects 47% along a, 45% along b and 50% along c, a contrast of 5 points.", "The absorption of a small sphere of it in water has no strong, clear peak between 0.5 and 5 eV, but rises to 67 μm² per μm³ by 5 eV. The sphere's plasmon needs ε₁ near −3.5 and a small ε₂.", "From 0.46 eV to 1.39 eV, ε₁ is negative for one polarisation and positive for another, and that is the widest of several such stretches. But to count as hyperbolic it has to be larger in size than ε₂ in both, and no such range is 0.05 eV wide. Within that stretch it comes nearest at 1.08 eV, where ε is −3.9 + 21i along a, −2.8 + 25i along b and 4.6 + 27i along c."]}, "run_times": {"this_property": ["r²SCAN single point with independent-particle optics (16 atoms, 225 k-points, 284 bands, k·p interpolation between the k-points): 2.6 min on 16 vCPUs (Intel Xeon)."]}}